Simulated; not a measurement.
{"material": "amorphous Si₅₅Al₂₄B₂₁ oxynitride with 31% N", "family": "silicate glasses and oxynitrides", "design": {"base": "Si", "second": "Al", "second_percent": 24, "third": "B", "third_percent": 21, "fourth": null, "fourth_percent": 0, "nitrogen": 31}, "nominal_atomic_percent": {"Al": 9.46, "B": 8.28, "N": 18.78, "O": 41.8, "Si": 21.68}, "method": "The learned potential PET-MAD-S 1.6 cooled 6 melts of about 100 atoms (starting temperature 4100 to 4400 K) at 110 to 120 K/ps, with its pressure corrected to DFT's, to 45% of their starting temperature, and then to 300 K in a few ps. r²SCAN+rVV10 then relaxed each glass's atoms and volume at 0 K. Springs kept the hot anions from pairing. So fast a quench leaves more disorder than a real glass has, and the composition may really crystallise or unmix. VASP then calculated the cells in r²SCAN+rVV10 at one k-point, without spin. A cell counts as relaxed if no force is over 0.15 eV/Å. A learned potential proposes how the ions follow a strain or a field, and directions in which it slides are pinned. That can leave one cell's modulus a fifth too high. The moduli are Voigt's averages, an upper bound. Neighbours are counted within 1.32 times the cation's usual distance to its three nearest anions, and their means are over the cations. The mean bond length averages each kind of bond's median. The formation energy is from the elements' crystals and molecules, whose runs had their own cutoff and k-meshes, with no correction. The electrons' responses are plain r²SCAN's. The spectrum is of independent electrons on a finer mesh, with the empty bands raised by HSE06's shift. Tauc's line is fitted where α is 30,000 to 200,000 per cm, and no gap is given where it ends well below the cells' lowest transitions. The index is at 633 nm, from ε∞ in a finite field, with that spectrum's dispersion.", "check_against_measurements": {"summary": "Against measurements on dense films and bulk glasses of oxides and oxynitrides, this method's mean error, and its root-mean-square error in a change, were: density 1% low and 5% (45 cases); Young's modulus 18% low and 21% (29 cases); index 1% high and 3% (34 cases); dielectric constant κ 3% low and 37% (76 cases); Tauc gap 13% low and 23% (31 cases, and 1 with no value). Over amorphous materials of all sorts, they were 1% high and 2% for 50 bond lengths, and 1% high and 13% for 53 coordination numbers. No formation energy or thermal conductivity was compared.", "properties": {"density": {"bar": "met", "least_change_taken_as_resolved": "12%"}, "Young's modulus": {"bar": "missed, with an error in a change of 21% (23% among films), against a bar of 11% and 64% for predicting no change", "least_change_taken_as_resolved": "26%"}, "refractive index": {"bar": "missed, with an error in a change of 4.1% among films, against a bar of 3.5% and 19% for predicting no change", "least_change_taken_as_resolved": "7%"}, "dielectric constant κ": {"bar": "missed, with an error in a change of 37% (45% among films), against a bar of 15% and 90% for predicting no change", "least_change_taken_as_resolved": "57%"}, "Tauc gap": {"bar": "missed, with an error in a change of 23%, against a bar of 9% and 39% for predicting no change", "least_change_taken_as_resolved": "26%"}, "mean bond length": {"bar": "missed, with an error in a change of 2.7% among films, against a bar of 2% and 22% for predicting no change", "least_change_taken_as_resolved": "4%"}, "mean coordination number": {"bar": "missed, with an error in a change of 13% (15% among films), against a bar of 10% and 69% for predicting no change", "least_change_taken_as_resolved": "17%"}}}, "caution": "Some of these results are doubtful; see the notes after them.", "density_g_per_cm3": {"mean": 2.518, "standard_error": 0.042, "cells": 6}, "youngs_modulus_gpa": {"mean": 107.548, "standard_error": 5.264, "cells": 6}, "refractive_index": {"mean": 1.664, "standard_error": 0.012, "cells": 4}, "static_dielectric_constant": {"mean": 5.661, "standard_error": 0.19, "cells": 4}, "tauc_gap_ev": {"mean": 5.464, "standard_error": 0.085, "cells": 4}, "mean_coordination": {"mean": 3.802, "standard_error": 0.021, "cells": 6}, "mean_bond_length_angstrom": {"mean": 1.669, "standard_error": 0.003, "cells": 6}, "formation_energy_ev_per_atom": {"mean": -2.255, "standard_error": 0.008, "cells": 6}, "reuss_lower_bound_on_youngs_modulus_gpa": 100.244, "neighbours": {"Al": {"N": {"number": 1.509, "median_distance_angstrom": 1.855}, "O": {"number": 2.719, "median_distance_angstrom": 1.826}}, "B": {"N": {"number": 1.4, "median_distance_angstrom": 1.43}, "O": {"number": 1.48, "median_distance_angstrom": 1.383}}, "N": {"Al": {"number": 0.761, "median_distance_angstrom": 1.855}, "B": {"number": 0.619, "median_distance_angstrom": 1.43}, "Si": {"number": 1.611, "median_distance_angstrom": 1.72}}, "O": {"Al": {"number": 0.618, "median_distance_angstrom": 1.826}, "B": {"number": 0.295, "median_distance_angstrom": 1.383}, "Si": {"number": 1.331, "median_distance_angstrom": 1.634}}, "Si": {"N": {"number": 1.4, "median_distance_angstrom": 1.72}, "O": {"number": 2.569, "median_distance_angstrom": 1.634}}}, "spectrum": {"note": "Near and below the gap it includes the defect states that so fast a quench leaves.", "photon_energy_ev": [4.5, 5.0, 5.5, 6.0, 6.5, 7.0, 7.5, 8.0, 8.5], "epsilon_2": [0.01, 0.054, 0.059, 0.112, 0.255, 0.557, 0.801, 1.095, 1.391]}, "notes_on_the_results": {"known_limit": "Over the 6 cells of amorphous Si₅₅Al₂₄B₂₁ oxynitride with 31% N, 6 of the 50 B atoms have only two neighbours. The learned potential's fast quench often leaves such atoms, so boron's coordination here, and the properties that depend on it, needn't be a real glass's.", "remarks": ["HSE06's highest filled and lowest empty levels at Γ, which may be a defect's, lie 4.13, 4.45, 4.48, 3.47 eV apart in the cells. It puts the six levels on each side of the gap 0.97 eV further apart, on average, than r²SCAN does.", "Tauc's line is fitted to the cells' mean r²SCAN spectrum of independent electrons, raised by that much, where α is 30,000 to 200,000 cm⁻¹. α first reaches 10,000 cm⁻¹ at 4.90 eV and 100,000 cm⁻¹ at 7.00 eV.", "The cells' own indices are 1.698, 1.652, 1.664, 1.643, and those cells' mean density is 2.531 g/cm³."]}, "run_times": ["melt and quench on the learned potential PET-MAD-S 1.6 (with VASP's single points, to correct its pressure), 6 runs (99 to 102 atoms): 8,115 to 8,638 s each on 4 vCPUs (AMD EPYC).", "r²SCAN+rVV10 relaxation in VASP, 6 runs (99 to 102 atoms): 184 to 456 s each on 16 vCPUs (AMD EPYC, Intel Xeon).", "r²SCAN response to a field in VASP, 4 runs (99 to 101 atoms): 523 to 1,907 s each on 16 vCPUs (AMD EPYC, Intel Xeon).", "r²SCAN+rVV10 force constants in VASP, 4 runs (99 to 101 atoms): 464 to 813 s each on 16 vCPUs (AMD EPYC).", "r²SCAN+rVV10 elastic constants in VASP, 6 runs (99 to 102 atoms): 505 to 788 s each on 16 vCPUs (AMD EPYC, Intel Xeon).", "HSE06 levels in VASP, 4 runs (99 to 101 atoms): 114 to 144 s each on 16 vCPUs (AMD EPYC, Intel Xeon).", "r²SCAN optical spectrum in VASP, 4 runs (99 to 101 atoms): 478 to 641 s each on 16 vCPUs (AMD EPYC).", "r²SCAN response to a field in VASP (again, by damped steps, as the Born charges had missed their sum rule) (101 atoms): 2,394 s on 16 vCPUs (AMD EPYC)."]}